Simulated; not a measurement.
{"formula": "NdTmH2Br4", "space_group": "P-6m2", "property": "effective masses", "method": {"name": "r²SCAN+rVV10 without spin–orbit coupling or phonons, as the bare bands' conductivity masses, averaged over each edge's carriers at 300 K", "program": "Our DFT code and BoltzTraP2 26.3.1", "known_error": "We have no test with 4f electrons in the core, and in our tests against HSE06 with spin–orbit coupling, r²SCAN's mean masses were 8% off for the electrons of 12 semiconductors and 13% off for the holes of nine, which were mostly too light."}, "notes": ["A carrier's mass is the harmonic mean over directions.", "The distance to the next band is the least at one k-point, among the states within 0.1 eV of the edge.", "Real 4f levels, which are left out, can lie within the gap, and then take the place of a band edge.", "Coordinates of k are in the reciprocal axes of the conventional cell.", "The remaining notes are on the crystal's structure and ground state.", "Nd and Tm are calculated as trivalent, with their 4f electrons held in the core, so those moments and levels are left out. Their PAW files are pslibrary's, regenerated with an added f projector that was set by agreement with VASP.", "Tm's empty 4f level may really lie below the conduction band, and narrow the gap.", "The gap in r²SCAN+rVV10 is usually too narrow, unless a real 4f level lies inside it."], "structure": {"cell": {"a": 3.86, "c": 13.991}, "sites": [["Nd", "1a", 0, 0, 0], ["Tm", "1b", 0, 0, 0.5], ["H", "1c", "1/3", "2/3", 0], ["H", "1f", "2/3", "1/3", 0.5], ["Br", "2h", "1/3", "2/3", 0.3676], ["Br", "2i", "2/3", "1/3", 0.1422]], "relaxed_in": "r²SCAN+rVV10", "starting_structure": "a calculated one from the Open Quantum Materials Database"}, "values": {"electron_mass_mₑ": 2.7, "electron_masses_by_direction_mₑ": {"in the ab plane": 2.4, "along c": 3.6}, "electron_density_of_states_mass_mₑ": 6.7, "effective_density_of_conduction_states_at_300_K_per_cm3": 4.3e+20, "conduction_bottom_at": "near k = (0.09, 0.09, 0)", "distance_to_the_next_conduction_band_eV": 0.0, "hole_mass_mₑ": 2.9, "hole_masses_by_direction_mₑ": {"in the ab plane": 2.4, "along c": 5.1}, "hole_density_of_states_mass_mₑ": 3.8, "effective_density_of_valence_states_at_300_K_per_cm3": 1.9e+20, "valence_top_at": "Γ", "distance_to_the_next_valence_band_eV": 0.45}, "ground_state": {"method": "r²SCAN+rVV10", "program": "our DFT code", "energy_above_hull_meV_per_atom": 16, "magnetic_order_without_4f_moments": "none"}, "run_times": {"this_property": ["Our DFT code, r²SCAN+rVV10 single point with band energies, 2 runs (8 atoms, 72 k-points): 8 s (bands at 32 k-points) and 8 s (bands at 2 k-points) on 4 vCPUs (Intel Xeon).", "Our DFT code, r²SCAN+rVV10 single point with band energies, 4 runs (8 atoms, 72 k-points): from 6 s (bands at 320 k-points) to 25 s (bands at 183 k-points) on 16 vCPUs, summing to 45 s.", "BoltzTraP2, band interpolation and Boltzmann transport (8 atoms, 5 bands, 293 irreducible k-points): 6 s on 4 vCPUs (AMD EPYC).", "Together these used 13 vCPU-minutes."]}}